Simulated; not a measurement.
{"formula": "C6H2N6O2", "space_group": "P2_1/c", "property": "spin–orbit splittings at the band edges", "method": {"name": "r²SCAN with spin–orbit coupling", "program": "dft", "known_error": "In our tests on 11 semiconductors with no atom heavier than tellurium, r²SCAN's split-off energies were typically 5% under the measured ones (in Carrier and Wei, arXiv:cond-mat/0403409), while its gaps are usually too narrow, and its spin splittings have had only one test against measurement (Sakano et al., arXiv:1205.3005)."}, "notes": ["The bands, and so the gap, were made self-consistent with spin–orbit coupling, with no atom moved.", "The crystal has an inversion, which with time reversal keeps every level twofold, so no band's spins are split.", "Coordinates of k are in the reciprocal axes of the conventional cell.", "The remaining notes are on the crystal's structure and ground state.", "In a crystal of molecules, the gap in r²SCAN+rVV10 was typically 35 to 45% narrower than by G₀W₀ in our tests."], "values": {"r²SCAN_gap_without_the_coupling_eV": 2.81, "r²SCAN_gap_with_the_coupling_eV": 2.81, "valence_top_at": "near k = (0.12, 0, −0.33)", "conduction_bottom_at": "near k = (0.33, 0.42, 0.17)", "valence_spin_splitting_meV": 0, "valence_spin_splitting_coefficient_α_eV_Å": 0, "conduction_spin_splitting_meV": 0, "conduction_spin_splitting_coefficient_α_eV_Å": 0}, "structure": {"cell": {"a": 6.461, "b": 5.569, "c": 9.142, "beta": 99.8}, "sites": [["C", "4e", 0.0697, 0.1832, 0.1259], ["C", "4e", 0.1331, 0.6908, 0.475], ["C", "4e", 0.1955, 0.5197, 0.587], ["H", "4e", 0.4275, 0.1411, 0.3825], ["O", "4e", 0.1289, 0.1788, 0.728], ["N", "4e", 0.2894, 0.6515, 0.9776], ["N", "4e", 0.3887, 0.5738, 0.6555], ["N", "4e", 0.4346, 0.7323, 0.086]], "relaxed_in": "r²SCAN+rVV10", "starting_structure": "a measured one from the Crystallography Open Database"}, "ground_state": {"method": "r²SCAN+rVV10", "program": "dft", "energy_above_hull_meV_per_atom": 353, "magnetic_order": "none"}, "notes_on_the_results": {"notes": ["Without the coupling, neither edge is a threefold level that lies clear of the other bands, so no split-off energy is given."]}, "run_times": {"this_property": ["r²SCAN single point (32 atoms, 36 k-points): 10 s on 4 vCPUs (AMD EPYC).", "r²SCAN single point (32 atoms, 120 k-points): 10 s on 16 vCPUs (AMD EPYC).", "r²SCAN single point with band energies, 3 runs (32 atoms, 36 k-points): from 8 s (bands at 30 k-points) to 12 s (bands at 93 k-points) on 16 vCPUs (AMD EPYC), summing to 29 s.", "r²SCAN+SOC single point with band energies (32 atoms, 36 k-points, with a search for the band edges over many further k-points): 20 s on 16 vCPUs (AMD EPYC).", "Together these used 16 vCPU-minutes."]}}